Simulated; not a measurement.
{"formula": "VMn4Co10Ga5", "space_group": "R-3m", "property": "electric field gradients and quadrupole couplings", "method": {"name": "r²SCAN", "program": "dft", "known_error": "In our tests on 74 crystals, none a known magnet or with a U, 83 quadrupole couplings lay typically 10% from the measured ones, but small ones can be far off, and in four salts with nearly degenerate d orbitals Fe's Mössbauer splittings were mostly 1.6 to 3 times too large."}, "notes": ["The gradients are for atoms at rest. Vzz is the tensor's principal value of largest size. A coupling is the size of eQVzz/h, for the isotope's tabulated quadrupole moment Q (Stone, IAEA, INDC(NDS)-0833, 2021). A site's number counts its element's sites in the structure's order.", "The gradients are those of the magnetic state, whose order, uneven filling of the orbitals or slight distortion can give a site a gradient or an asymmetry that the structure's symmetry forbids. Where it makes a site's atoms differ, the largest is given. An NQR line leaves out the hyperfine field of that order, which would split it.", "The remaining notes are on the crystal's structure and ground state.", "r²SCAN can give a metal moments that are too large, or that the real one lacks, and can choose the wrong order."], "caution": "The crystal's structure or ground state is in some doubt; see the notes after the results.", "structure": {"cell": {"a": 4.038, "c": 49.437}, "sites": [["V", "3a", 0, 0, 0], ["Mn", "6c", 0, 0, 0.2012], ["Mn", "6c", 0, 0, 0.4002], ["Co", "6c", 0, 0, 0.0487], ["Co", "6c", 0, 0, 0.151], ["Co", "6c", 0, 0, 0.2499], ["Co", "6c", 0, 0, 0.3487], ["Co", "6c", 0, 0, 0.4503], ["Ga", "3b", 0, 0, 0.5], ["Ga", "6c", 0, 0, 0.0997], ["Ga", "6c", 0, 0, 0.2992]], "relaxed_in": "r²SCAN", "starting_structure": "a guess, made by putting other elements into another crystal's structure, and relaxing or resizing it with learned potentials"}, "values": {"sites": {"V": {"Vzz_1e21_V_per_m2": 1.05, "asymmetry": 0.0, "isotope": "51V", "quadrupole_coupling_size_MHz": 1.32, "highest_NQR_line_MHz": 0.282}, "Mn1": {"Vzz_1e21_V_per_m2": 0.41, "asymmetry": 0.0, "isotope": "55Mn", "quadrupole_coupling_size_MHz": 3.29, "highest_NQR_line_MHz": 0.987}, "Mn2": {"Vzz_1e21_V_per_m2": 0.34, "asymmetry": 0.0, "isotope": "55Mn", "quadrupole_coupling_size_MHz": 2.7, "highest_NQR_line_MHz": 0.81}, "Co1": {"Vzz_1e21_V_per_m2": 2.36, "asymmetry": 0.0, "isotope": "59Co", "quadrupole_coupling_size_MHz": 23.9, "highest_NQR_line_MHz": 5.13}, "Co2": {"Vzz_1e21_V_per_m2": 1.61, "asymmetry": 0.0, "isotope": "59Co", "quadrupole_coupling_size_MHz": 16.3, "highest_NQR_line_MHz": 3.49}, "Co3": {"Vzz_1e21_V_per_m2": 0.37, "asymmetry": 0.0, "isotope": "59Co", "quadrupole_coupling_size_MHz": 3.76, "highest_NQR_line_MHz": 0.806}, "Co4": {"Vzz_1e21_V_per_m2": -1.98, "asymmetry": 0.0, "isotope": "59Co", "quadrupole_coupling_size_MHz": 20.1, "highest_NQR_line_MHz": 4.3}, "Co5": {"Vzz_1e21_V_per_m2": 0.25, "asymmetry": 0.0, "isotope": "59Co", "quadrupole_coupling_size_MHz": 2.53, "highest_NQR_line_MHz": 0.542}, "Ga1": {"Vzz_1e21_V_per_m2": -0.25, "asymmetry": 0.0, "Vzz_axis": "along c (towards a neighbouring Co)", "isotope": "69Ga", "quadrupole_coupling_size_MHz": 1.03, "highest_NQR_line_MHz": 0.516}, "Ga2": {"Vzz_1e21_V_per_m2": 1.78, "asymmetry": 0.0, "Vzz_axis": "along c (towards a neighbouring Co)", "isotope": "69Ga", "quadrupole_coupling_size_MHz": 7.37, "highest_NQR_line_MHz": 3.69}, "Ga3": {"Vzz_1e21_V_per_m2": -0.97, "asymmetry": 0.0, "Vzz_axis": "along c (towards a neighbouring Co)", "isotope": "69Ga", "quadrupole_coupling_size_MHz": 4.02, "highest_NQR_line_MHz": 2.01}}}, "ground_state": {"method": "r²SCAN", "program": "dft", "energy_above_hull_meV_per_atom": 0, "magnetic_order": "antiferromagnetic", "kind_of_order_is_decided_in_this_method": false}, "notes_on_the_results": {"notes": ["By Löwdin's projections, Ga1's p orbital along the axis of Vzz holds 0.98 electrons, and the two across it 0.97 each on average; Ga2's p orbital along the axis of Vzz holds 0.93 electrons, and the two across it 0.96 each on average; Ga3's p orbital along the axis of Vzz holds 0.98 electrons, and the two across it 0.97 each on average. These counts move charge from anions to cations, so they compare only between sites with like neighbours, and to about 0.03 electron. In our tests an imbalance of under 0.2 electron followed the gradient poorly.", "At V, Mn1, Mn2, Co1, Co2, Co3, Co4 and Co5, a coarser mesh of k-points may change the gradient by up to a quarter, or by 0.04 × 10²¹ V/m² where it is small.", "The remaining notes are on the crystal's structure and ground state.", "The magnetic order is undecided, since the lowest states are too close to rank with confidence."]}, "run_times": {"this_property": ["r²SCAN single point with electric field gradients, 2 runs (20 atoms, spin-polarised): 2.5 min (400 k-points) and 6.1 min (1,024 k-points) on 16 vCPUs (Intel Xeon).", "r²SCAN single point (20 atoms, 1,250 k-points, spin-polarised): 5.2 min on 16 vCPUs (AMD EPYC).", "Together these used 3.7 vCPU-hours."]}}